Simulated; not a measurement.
{"formula": "Sc3Rh2In", "space_group": "P4/mmm", "property": "optical response and colour of a metal", "method": {"name": "r²SCAN", "program": "dft", "known_error": "In our tests on 21 metals, its reflectance near 633 nm missed the measured one by 4 percentage points in the median, but by 19 to 28 in copper, TiN and AuAl₂, and in an earlier test by 38 in VN."}, "notes": ["The spectrum is that of independent particles, without local fields or spin–orbit coupling. The free electrons' damping isn't calculated, but taken as 0.1 eV. The transitions between bands are smeared by 0.1 eV, and their lifetimes, which would smooth peaks and dips, are left out.", "A reflectance is a flat surface's at normal incidence, and the colour is that of its mirror reflection in daylight. They and ε are means over polarisations. The film is free-standing and has that mean ε, and the sunlight is AM1.5G. The sphere is far smaller than the wavelength, and a value for a range is a mean over photon energy. The dip is the lowest clear local minimum from 390 to 750 nm, and its place is only rough.", "The lowest plasmon is taken as the first energy at which ε₁ rises through zero with an ε₂ under 2, or under 5 if that zero is sharp. The strongest peak of energy loss can lie far higher. Over 8 eV ε₁ often grazes zero, so the plasmon can be many eV wide, and another zero could have counted. Its energy hasn't been tested against measurement."], "structure": {"cell": {"a": 3.175, "c": 11.083}, "sites": [["Sc", "1a", 0, 0, 0], ["Sc", "2g", 0, 0, 0.2961], ["Rh", "2h", 0.5, 0.5, 0.151], ["In", "1d", 0.5, 0.5, 0.5]], "relaxed_in": "r²SCAN", "starting_structure": "a calculated one from the Alexandria database"}, "values": {"unscreened_plasma_energy_of_free_electrons_eV": 3.93, "least_unscreened_plasma_energy_over_polarisations_eV": 3.44, "polarisation_of_plasmon_and_onset": "along c", "lowest_plasmon_eV": 11.89, "interband_onset_eV": null, "reflectance_percent": {"450 nm": 39, "550 nm": 45, "633 nm": 48, "650 nm": 49}, "permittivity_at_633_nm": {"ε1": 0.26, "ε2": 14}, "dip_in_reflectance": {"wavelength_nm": 390, "reflectance_percent": 36}, "interband_ε2": {"0.5 eV": 64, "0.75 eV": 53, "1 eV": 32, "1.25 eV": 21, "1.5 eV": 16, "2 eV": 14, "3 eV": 10, "5 eV": 13}, "colour_CIELAB": {"L*": 73, "a*": 0, "b*": 7, "C*": 7}, "sunlight_absorbed_by_an_opaque_piece_percent": 45, "daylight_through_a_10_nm_film_percent": 33, "width_of_hyperbolic_range_eV": 0.0, "absorption_of_a_small_sphere_in_water_um2_per_um3": {"400 to 700 nm": 18, "700 to 1350 nm": 7.2}, "mean_interband_ε2_from_800_to_2500_nm": 36}, "ground_state": {"method": "r²SCAN", "program": "dft", "energy_above_hull_meV_per_atom": 20, "magnetic_order": "none"}, "notes_on_the_results": {"notes": ["The free electrons' plasma energy is 3.93 eV (3.4 across c and 4.7 along c). The plasmon is given for light polarised along c, where the crystal conducts best. That polarisation's ε₁ first rises through zero at 2.36 eV, but with an ε₂ of 10 that is too damped to count as a plasmon. The lowest zero that is sharp, or has little loss, is the plasmon at 11.89 eV.", "Up to 8 eV, the mean ε₂ of the transitions between bands has a local peak of 20 at 4.3 eV. For light polarised along c, the ε₂ of the transitions between bands is already over 1 at 0.3 eV, the lowest energy that is looked at, so no onset is given. A clear window, in which it stays under 1 just above the plasmon, is looked for only where the plasmon lies under 5 eV.", "At 633 nm, by axis, ε is 1.5 + 15i across c and −2.2 + 13i along c. Depending on the polarisation, it reflects 47% across c and 51% along c, a contrast of 3 points by the unrounded values.", "Between 0.5 and 5 eV, a small sphere of it in water absorbs with its most prominent peak at 2.60 eV, where its cross-section for each volume is 20 μm² per μm³ and ε is 1.9 + 8.5i. By 5 eV that cross-section has risen further, to 41. The sphere's plasmon needs ε₁ near −3.5 and a small ε₂.", "From 1.79 eV to 2.36 eV, ε₁ is negative for one polarisation and positive for another, and that is the widest of several such stretches. But to count as hyperbolic it has to be larger in size than ε₂ in both, and no such range is 0.05 eV wide. Within that stretch it comes nearest at 2.06 eV, where ε is 1.6 + 15i across c and −1.4 + 12i along c."]}, "run_times": {"this_property": ["r²SCAN single point with independent-particle optics (6 atoms, 512 k-points, 128-point k-mesh for the optics, 100 bands, k·p interpolation between the k-points): 56 s on 4 vCPUs (AMD EPYC)."]}}